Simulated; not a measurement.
{"formula": "RbGaHfBr6", "space_group": "P-31c", "property": "electric field gradients and quadrupole couplings", "method": {"name": "r²SCAN+rVV10", "program": "dft", "known_error": "In our tests on 74 crystals, 83 quadrupole couplings of various elements lay typically 10% from the measured ones, and within 25% four times in five, though small ones can be far off."}, "notes": ["The gradients are for atoms at rest. Vzz is the tensor's principal value of largest size. A coupling is the size of eQVzz/h, for the isotope's tabulated quadrupole moment Q (Stone, IAEA, INDC(NDS)-0833, 2021).", "Spin–orbit coupling is left out, which can move the gradients at and beside Hf. In our tests it moved some heavy elements' by next to nothing, and Bi's in Bi₂Se₃ by over half.", "The remaining notes are on the crystal's structure and ground state.", "The gap of a halide in r²SCAN+rVV10 is typically 25 to 35% too narrow, by our tests.", "With spin–orbit coupling a gap in r²SCAN+rVV10 is usually too narrow, so it needn't be nearer the real one than the gap without."], "values": {"sites": {"Rb": {"Vzz_1e21_V_per_m2": 0.35, "asymmetry": 0.0, "isotope": "87Rb", "quadrupole_coupling_size_MHz": 1.14, "highest_NQR_line_MHz": 0.57}, "Ga": {"Vzz_1e21_V_per_m2": 0.79, "asymmetry": 0.0, "isotope": "69Ga", "quadrupole_coupling_size_MHz": 3.28, "highest_NQR_line_MHz": 1.64}, "Hf": {"Vzz_1e21_V_per_m2": -0.51, "asymmetry": 0.0, "isotope": "177Hf", "quadrupole_coupling_size_MHz": 41.9, "highest_NQR_line_MHz": 8.98}, "Br": {"Vzz_1e21_V_per_m2": 13.3, "asymmetry": 0.63, "Vzz_axis": "towards a neighbouring Hf", "isotope": "79Br", "quadrupole_coupling_size_MHz": 99.6, "highest_NQR_line_MHz": 53.0}}}, "structure": {"cell": {"a": 7.555, "c": 13.275}, "sites": [["Rb", "2b", 0, 0, 0], ["Ga", "2c", "1/3", "2/3", 0.25], ["Hf", "2d", "2/3", "1/3", 0.25], ["Br", "12i", 0.0434, 0.3936, 0.6359]], "relaxed_in": "r²SCAN+rVV10", "starting_structure": "a calculated one from the Alexandria database"}, "ground_state": {"method": "r²SCAN+rVV10", "program": "dft", "energy_above_hull_meV_per_atom": 72, "magnetic_order": "none"}, "notes_on_the_results": {"notes": ["By Löwdin's projections, Br's p orbital along the axis of Vzz holds 1.72 electrons, and the two across it 1.84 each on average. These counts move charge from anions to cations, so they compare only between sites with like neighbours, and to about 0.03 electron. In our tests an imbalance of under 0.2 electron followed the gradient poorly."]}, "run_times": {"this_property": ["r²SCAN+rVV10 single point with electric field gradients (18 atoms, 75 k-points): 11 s on 16 vCPUs (Intel Xeon).", "r²SCAN+rVV10 single point (18 atoms, 75 k-points): 13 s on 16 vCPUs (Intel Xeon).", "Together these used 6.4 vCPU-minutes."]}}